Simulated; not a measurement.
{"material": "amorphous SiO₂/largely crystalline HfO₂ with an oxide layer of 75% Sn and 25% W", "family": "dipole layers between amorphous silica and largely crystalline hafnia", "design": {"dopant": "Sn", "codopant": "W", "share": 25}, "added_cations_1e14_per_cm2": {"Sn": 5.44, "W": 1.81}, "method": "Learned potentials made this structure. NEP89 quenched the two films, and PET-MAD relaxed them, and then, with every mass set to 25 u, melted the middle of the stack at 5000 K, held it at 3200 K for 4.5 ps, cooled it to 1400 K in 9 ps and then to 100 K, and relaxed it. r²SCAN at 500 eV (PAW, Γ point, dipole correction) then relaxed it for up to 12 steps, towards 0.12 eV/Å. Atoms tagged 0 stayed where the potentials put them, and those tagged 2 moved as one body. The undoped stacks' and crystalline oxides' values were calculated beforehand in the DFT code, with the same PAW files. A threshold shift is the vacuum step of a blank, which is the same stack with a layer of HfO₂, less this stack's.", "check_against_measurements": "This method missed its check: for six elements, differences between mean shifts were 0.32 V off, where 0.25 was allowed and predicting no change gives 0.44. That supports a large change's direction, and not its size. The other quantities are unchecked. No measured shift was compared for Sn. No measured shift was compared for W.", "limits": "There is no silicon channel, gate metal or fixed charge, and the layer was put at the interface by hand. The potentials have no explicit long-range electrostatics. PET-MAD's energies favour large dipoles more than r²SCAN's do, so it probably exaggerates differences between layers. The slab's free faces can set its gap. The melt's height is fixed by an assumed volume for each oxide, which the added thickness mostly repeats.", "note": "This is one small glass. Its step scatters from glass to glass by 0.6 to 1.2 V, depending on the layer, so only the mean of many is a prediction. A state's shares are as the DFT code divides it among the atoms, and another division would give other shares.", "zero_of_the_shifts": "The blank only adds HfO₂ to HfO₂, which should shift nothing, yet its vacuum step lies 0.26 ± 0.05 V from that of the stack with no layer, for an unknown cause. So the zero of these shifts is unsure by about that much, and those from the blank were mostly more negative than the measured ones. This layer's mean shift is negative from the blank and positive from the stack with no layer, so the calculation doesn't show which way it moves a threshold.", "threshold_shift_of_all_cells_V": {"mean": -0.111, "standard_error": 0.076, "cells": 116, "mean_from_the_stack_with_no_layer": 0.153}, "r2SCAN": {"vacuum_step_hafnia_less_silica_eV": -0.793, "slab_gap_eV": 2.918, "highest_filled_state_shares": {"O": 0.95, "Si": 0.0, "Hf": 0.04, "Sn": 0.01, "W": 0.0}, "lowest_empty_state_shares": {"O": 0.5, "Si": 0.03, "Hf": 0.01, "Sn": 0.26, "W": 0.19}, "threshold_shift_V": -0.984, "largest_force_left_eV_per_angstrom": 0.554, "dopants": {"Sn": {"effective_coordination_number": 4.69, "oxygen_bond_angstrom": 1.985, "share_of_its_oxygens_on_Si": 0.48, "share_of_its_oxygens_on_Hf": 0.48}, "W": {"effective_coordination_number": 3.98, "oxygen_bond_angstrom": 1.79, "share_of_its_oxygens_on_Si": 0.0, "share_of_its_oxygens_on_Hf": 0.33}}, "Si_O_Si_bridges": 38, "oxygens_on_one_Si": 21, "O_O_bonds": 0}, "structure_from_the_learned_potentials": {"cell_angstrom": [10.5, 10.5, 30.0], "elements": "O O Si O Si Si Si O O O O Si O O O O O O O Si O Si O Si O Si Si O O Si O Si O O O O O Si O O Si O Si Si O O Si O O O O Si Si O O O Si O Si O O O O O O O O Si O Si Si O O O O O Hf O O Hf Hf Hf O O Hf O O O O O Hf O O Hf Hf Hf Hf O O O O O Hf O Hf O O O Hf O O O O O O O Hf Hf Hf Hf Hf O Hf Hf O O O O O O Hf O O Hf O O O Hf O O Hf O O O O O O O O Sn O Sn O Sn O O O W Sn W O O O O Sn O O Sn O O", "tags": "10101110010010010110101010010010010000111011101000000100111001110110001011212111111121122221121212111121122121122222111111212111111121111221111111111111111111111111111111", "positions_angstrom": [[1.046, 2.063, 10.809], [4.858, 1.587, 7.606], [6.223, 9.279, 10.779], [4.294, 5.002, 6.684], [1.348, 7.921, 15.982], [0.221, 3.387, 11.262], [3.818, 1.015, 18.114], [9.667, 4.363, 6.088], [8.791, 8.791, 8.232], [2.284, 1.62, 18.434], [9.619, 6.216, 7.752], [8.195, 3.984, 6.709], [0.67, 6.803, 17.121], [8.882, 0.385, 5.137], [7.023, 5.058, 6.353], [4.101, 5.651, 10.368], [2.601, 3.229, 5.873], [0.182, 3.422, 12.904], [8.179, 6.745, 12.86], [2.325, 1.642, 5.973], [0.65, 9.363, 15.919], [7.65, 1.052, 5.983], [8.532, 3.812, 17.823], [9.894, 7.629, 8.488], [2.68, 1.656, 13.826], [5.708, 5.776, 6.941], [1.197, 8.036, 6.212], [6.201, 10.156, 9.393], [0.794, 8.129, 7.81], [0.125, 5.529, 6.658], [5.255, 5.36, 13.088], [8.999, 10.402, 8.238], [2.305, 1.253, 7.576], [5.507, 7.831, 10.55], [0.942, 1.291, 5.231], [7.701, 0.554, 7.535], [5.988, 5.991, 8.529], [3.509, 1.893, 8.483], [6.712, 2.252, 10.07], [0.983, 2.081, 15.878], [4.887, 6.748, 9.49], [0.524, 9.231, 5.36], [8.383, 8.344, 12.746], [6.606, 9.206, 15.129], [9.485, 0.933, 12.744], [8.339, 3.732, 8.306], [10.365, 6.043, 15.819], [3.242, 3.494, 8.493], [4.696, 9.592, 7.049], [5.389, 7.23, 6.279], [7.774, 2.646, 5.93], [4.857, 0.524, 6.348], [4.173, 8.086, 6.957], [7.841, 9.126, 14.034], [3.883, 7.493, 8.451], [3.593, 0.827, 5.364], [7.833, 3.452, 9.84], [7.647, 8.91, 11.414], [0.542, 8.077, 11.292], [1.544, 5.079, 7.318], [6.196, 0.616, 5.45], [4.072, 1.438, 9.938], [9.188, 3.189, 10.72], [10.172, 7.415, 10.078], [0.556, 6.672, 5.592], [9.144, 0.442, 9.735], [2.914, 4.486, 13.164], [10.387, 0.167, 5.717], [2.803, 8.039, 6.096], [2.924, 4.26, 7.088], [5.643, 1.009, 10.182], [10.269, 0.291, 7.328], [5.038, 2.72, 21.655], [8.47, 0.915, 21.945], [6.079, 4.48, 23.039], [7.815, 3.733, 13.238], [1.804, 6.226, 24.016], [0.968, 4.013, 18.329], [3.072, 4.243, 15.557], [1.254, 5.861, 19.231], [5.196, 6.024, 19.436], [1.607, 3.257, 14.34], [4.905, 2.133, 17.636], [8.568, 7.891, 22.035], [9.489, 0.977, 23.794], [7.259, 0.891, 18.983], [1.921, 4.601, 20.642], [6.077, 0.979, 23.046], [8.275, 2.727, 24.14], [3.134, 7.978, 23.977], [6.967, 6.232, 22.421], [10.075, 1.268, 17.988], [9.755, 9.632, 19.733], [1.804, 9.723, 24.019], [4.026, 8.022, 22.153], [6.968, 2.728, 22.421], [1.371, 2.714, 20.015], [8.273, 6.222, 24.136], [7.267, 6.249, 20.386], [9.862, 2.976, 20.115], [0.763, 0.885, 20.617], [5.463, 7.615, 18.169], [9.491, 4.478, 23.781], [4.62, 10.008, 18.192], [5.532, 2.626, 19.459], [3.13, 0.975, 23.967], [0.053, 2.719, 23.078], [0.594, 7.57, 20.335], [6.968, 9.729, 22.424], [8.505, 4.542, 21.995], [4.98, 6.271, 21.445], [8.273, 9.723, 24.147], [0.052, 6.225, 23.08], [0.051, 9.723, 23.089], [6.077, 7.979, 23.048], [0.764, 4.472, 24.854], [3.695, 4.506, 21.958], [4.104, 0.985, 22.159], [6.671, 9.568, 18.393], [8.385, 4.499, 19.696], [1.344, 9.425, 20.389], [5.7, 5.124, 15.776], [9.489, 7.978, 23.79], [8.915, 7.799, 19.996], [3.132, 4.479, 23.966], [4.159, 1.221, 19.892], [1.83, 9.487, 18.41], [2.501, 9.768, 22.132], [2.926, 7.996, 16.242], [0.254, 4.496, 15.584], [7.094, 6.492, 16.886], [5.006, 9.764, 21.727], [0.764, 0.978, 24.863], [9.087, 1.058, 19.914], [7.204, 9.151, 20.379], [5.202, 9.794, 14.477], [9.666, 5.948, 19.299], [1.803, 2.724, 24.014], [0.763, 7.972, 24.861], [3.275, 8.381, 20.224], [1.144, 0.412, 17.047], [2.698, 6.315, 22.249], [7.273, 2.911, 20.422], [2.546, 2.63, 22.037], [9.971, 8.577, 12.441], [0.985, 4.669, 10.667], [3.17, 6.325, 18.638], [0.708, 6.989, 14.766], [7.169, 4.791, 10.489], [10.495, 0.465, 11.118], [1.736, 7.186, 11.867], [4.194, 0.901, 14.779], [5.582, 0.097, 11.592], [10.122, 3.106, 17.027], [7.979, 7.908, 18.112], [7.001, 1.205, 13.876], [8.787, 6.162, 15.929], [8.437, 2.093, 13.738], [2.557, 5.47, 11.508], [4.592, 4.423, 14.617], [6.325, 7.662, 15.518], [3.218, 0.566, 16.488], [1.2, 9.491, 10.815], [4.404, 4.232, 19.836], [3.506, 8.293, 18.158], [8.962, 2.272, 15.4], [6.527, 5.031, 18.363], [7.055, 5.293, 12.345], [5.112, 2.727, 14.507], [7.0, 10.025, 16.45]]}, "structure_after_r2SCAN": {"cell_angstrom": [10.5, 10.5, 30.0], "elements": "O O Si O Si Si Si O O O O Si O O O O O O O Si O Si O Si O Si Si O O Si O Si O O O O O Si O O Si O Si Si O O Si O O O O Si Si O O O Si O Si O O O O O O O O Si O Si Si O O O O O Hf O O Hf Hf Hf O O Hf O O O O O Hf O O Hf Hf Hf Hf O O O O O Hf O Hf O O O Hf O O O O O O O Hf Hf Hf Hf Hf O Hf Hf O O O O O O Hf O O Hf O O O Hf O O Hf O O O O O O O O Sn O Sn O Sn O O O W Sn W O O O O Sn O O Sn O O", "tags": "10101110010010010110101010010010010000111011101000000100111001110110001011212111111121122221121212111121122121122222111111212111111121111221111111111111111111111111111111", "positions_angstrom": [[1.094, 1.987, 10.584], [4.858, 1.587, 7.606], [6.243, 9.27, 10.751], [4.294, 5.002, 6.684], [1.297, 7.467, 15.786], [0.295, 3.276, 11.17], [3.62, 0.505, 18.008], [9.667, 4.363, 6.088], [8.791, 8.791, 8.232], [2.136, 1.212, 18.26], [9.619, 6.216, 7.752], [8.195, 3.984, 6.709], [0.583, 6.402, 16.955], [8.882, 0.385, 5.137], [7.023, 5.058, 6.353], [4.083, 5.66, 10.374], [2.601, 3.229, 5.873], [0.313, 3.163, 12.807], [8.106, 6.81, 12.854], [2.325, 1.642, 5.973], [0.588, 8.898, 15.712], [7.65, 1.052, 5.983], [8.397, 3.137, 17.799], [9.894, 7.629, 8.488], [3.021, 1.614, 14.002], [5.708, 5.776, 6.941], [1.197, 8.036, 6.212], [6.223, 10.152, 9.368], [0.794, 8.129, 7.81], [0.125, 5.529, 6.658], [5.336, 5.098, 13.052], [8.999, 10.402, 8.238], [2.305, 1.253, 7.576], [5.537, 7.818, 10.535], [0.942, 1.291, 5.231], [7.701, 0.554, 7.535], [5.988, 5.991, 8.529], [3.509, 1.893, 8.483], [6.712, 2.228, 10.047], [0.859, 1.658, 15.68], [4.885, 6.744, 9.496], [0.524, 9.231, 5.36], [8.416, 8.382, 12.71], [6.773, 9.21, 15.133], [9.676, 0.774, 12.726], [8.339, 3.732, 8.306], [10.27, 5.633, 15.678], [3.242, 3.494, 8.493], [4.696, 9.592, 7.049], [5.389, 7.23, 6.279], [7.774, 2.646, 5.93], [4.857, 0.524, 6.348], [4.173, 8.086, 6.957], [7.972, 9.222, 13.998], [3.883, 7.493, 8.451], [3.593, 0.827, 5.364], [7.846, 3.411, 9.839], [7.682, 8.953, 11.381], [0.57, 8.016, 11.266], [1.544, 5.079, 7.318], [6.196, 0.616, 5.45], [4.073, 1.422, 9.928], [9.214, 3.103, 10.719], [10.183, 7.359, 10.064], [0.556, 6.672, 5.592], [9.146, 0.438, 9.73], [2.924, 4.407, 13.181], [10.387, 0.167, 5.717], [2.803, 8.039, 6.096], [2.924, 4.26, 7.088], [5.642, 0.981, 10.182], [10.269, 0.291, 7.328], [4.965, 2.254, 21.434], [8.38, 0.502, 21.773], [5.995, 4.04, 22.868], [8.263, 3.898, 13.232], [1.72, 5.786, 23.845], [0.859, 3.573, 18.18], [3.005, 3.982, 15.545], [1.209, 5.415, 19.058], [5.198, 5.548, 19.217], [1.663, 2.97, 14.345], [4.747, 1.593, 17.347], [8.492, 7.439, 21.867], [9.405, 0.537, 23.623], [7.068, 0.511, 18.992], [1.938, 4.165, 20.437], [5.993, 0.539, 22.876], [8.191, 2.287, 23.97], [3.05, 7.538, 23.807], [6.883, 5.792, 22.25], [9.97, 0.797, 17.821], [9.687, 9.208, 19.63], [1.72, 9.283, 23.849], [3.948, 7.571, 21.977], [6.884, 2.288, 22.251], [1.312, 2.284, 19.879], [8.189, 5.781, 23.966], [7.202, 5.823, 20.22], [9.811, 2.552, 20.021], [0.693, 0.457, 20.454], [5.414, 7.234, 18.024], [9.407, 4.038, 23.61], [4.531, 9.563, 18.052], [5.506, 2.087, 19.264], [3.046, 0.535, 23.796], [-0.031, 2.279, 22.907], [0.531, 7.121, 20.17], [6.884, 9.289, 22.254], [8.429, 4.127, 21.828], [4.904, 5.817, 21.232], [8.189, 9.283, 23.976], [-0.032, 5.785, 22.91], [-0.033, 9.283, 22.918], [5.993, 7.539, 22.877], [0.68, 4.032, 24.683], [3.66, 4.075, 21.816], [4.023, 0.534, 22.012], [6.582, 9.168, 18.32], [8.346, 4.087, 19.548], [1.267, 8.985, 20.239], [5.313, 5.355, 15.789], [9.406, 7.538, 23.619], [8.873, 7.359, 19.843], [3.048, 4.039, 23.795], [4.03, 0.799, 19.684], [1.77, 9.094, 18.251], [2.43, 9.332, 21.964], [2.866, 7.525, 16.068], [0.16, 4.083, 15.506], [7.038, 6.311, 16.708], [4.929, 9.323, 21.538], [0.68, 0.538, 24.692], [9.045, 0.649, 19.758], [7.153, 8.714, 20.24], [5.481, 10.013, 14.551], [9.603, 5.524, 19.096], [1.719, 2.284, 23.843], [0.679, 7.532, 24.69], [3.181, 7.944, 20.05], [1.033, -0.043, 16.831], [2.634, 5.862, 22.089], [7.149, 2.587, 20.277], [2.476, 2.194, 21.867], [10.012, 8.516, 12.408], [1.031, 4.607, 10.663], [3.119, 5.884, 18.448], [0.636, 6.519, 14.593], [7.23, 4.752, 10.521], [10.568, 0.396, 11.035], [1.769, 7.14, 11.855], [4.432, 0.975, 15.212], [5.546, 0.041, 11.559], [10.005, 2.661, 16.894], [7.954, 7.583, 17.977], [7.062, 1.499, 13.215], [8.695, 5.76, 15.784], [8.606, 2.115, 13.494], [2.571, 5.414, 11.551], [4.519, 4.344, 14.615], [6.433, 7.65, 15.37], [3.076, 0.053, 16.38], [1.236, 9.405, 10.729], [4.45, 3.752, 19.523], [3.427, 7.837, 17.989], [8.762, 2.005, 15.238], [6.631, 4.783, 18.088], [7.148, 5.242, 12.387], [5.367, 2.795, 14.779], [7.187, 9.855, 16.539]]}, "run_times": ["melt and quench of 2 cells with the learned potential PET-MAD, 64 runs (170 atoms): 2,104 to 5,144 s each on 4 vCPUs (AMD EPYC, Intel Xeon).", "r²SCAN relaxation, 128 runs (170 atoms): 124 to 938 s each on 16 vCPUs (AMD EPYC, Intel Xeon).", "HSE06 single point, 3 runs (170 atoms): 432 to 1,078 s each on 16 vCPUs (AMD EPYC, Intel Xeon)."]}